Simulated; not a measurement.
{"formula": "Sc2FeGa3", "space_group": "P-1", "property": "orbital make-up of the electronic states", "method": {"name": "r²SCAN, with Löwdin's projections of the states", "program": "our DFT code", "known_error": "In our tests on 61 crystals, our DFT code and VASP agreed within 0.05 eV on a centre and 1 point on a share nine times in ten, but another choice of orbitals often changes a share by 10 to 60% of itself, and typically moves a centre by 0.1 eV, or by 0.3 for an early metal's d and 0.7 for a metal's p."}, "notes": ["Our DFT code projects the states on free atoms' orbitals, made orthogonal by Löwdin's method, and our own script averages over energy, so counts and shares are approximate.", "A shell's centre is the mean energy of the middle 80% of its filled states, over all its element's atoms, and its marks are the means around their 10% and 90% points. Its count includes its share of the bonds, so a formally empty shell has one too.", "Energies are from the Fermi level, and states are counted down to −12 eV, or −17 for Sc 3d, Ga 4s and Ga 4p. A shell may have gaps between its marks, so its centre is a mean and needn't be a level. Weight in a distant band can pull a mark far out, and the centre too.", "Densities of states are of both spins, and are converged to about 5%, except beside narrow peaks and in dips. Those at the Fermi level are averaged over about 0.1 eV, so beside a steep edge they take in its tail.", "The rest of the states lies in shells that aren't named, such as most elements' outer s, or in no orbital, as between the atoms. Most metals' empty p shells aren't projected on, so their neighbours' counts and shares take in part of that weight.", "The d shell of Sc is wide enough to take in part of the neighbours' states, so its weight in the filled states and at the Fermi level can be too high.", "The remaining notes are on the crystal's structure and ground state.", "r²SCAN puts the magnetic metals Cr, Fe and Co too low in energy beside many of their compounds, so one that has been made can seem unstable, most of all where that element is among its competing phases.", "r²SCAN can give a metal moments that are too large, or that the real one lacks, and can choose the wrong order."], "structure": {"cell": {"a": 5.381, "b": 5.388, "c": 7.999, "alpha": 103.81, "beta": 104.03, "gamma": 105.27}, "sites": [["Sc", "2i", 0.2175, 0.2806, 0.4968], ["Sc", "2i", 0.2366, 0.7468, 0.9809], ["Fe", "2i", 0.3924, 0.8912, 0.6657], ["Ga", "2i", 0.1835, 0.1714, 0.8279], ["Ga", "2i", 0.2141, 0.7133, 0.3366], ["Ga", "2i", 0.3446, 0.3302, 0.1703]], "relaxed_in": "r²SCAN", "starting_structure": "a calculated one from the Alexandria database"}, "values": {"filled_shells": {"Sc 3d": {"electrons_per_atom": 1.9, "centre_eV": -1.81, "lower_mark_eV": -5.7, "upper_mark_eV": -0.3}, "Fe 3d": {"electrons_per_atom": 6.7, "centre_eV": -2.44, "lower_mark_eV": -3.7, "upper_mark_eV": -0.6}, "Ga 4s": {"electrons_per_atom": 1.1, "centre_eV": -6.86, "lower_mark_eV": -9.3, "upper_mark_eV": -2.8}, "Ga 4p": {"electrons_per_atom": 2.5, "centre_eV": -2.96, "lower_mark_eV": -7.1, "upper_mark_eV": -0.8}}, "states_at_the_fermi_level_per_eV_per_atom": 0.53, "mean_states_per_eV_per_atom_in_ranges_from_the_fermi_level": {"−1.5 to 0 eV": 0.68, "−0.3 to 0 eV": 0.56, "0 to 0.3 eV": 0.5, "0 to 1.5 eV": 0.62}, "shares_at_the_fermi_level_percent": {"Sc 3d": 39, "Fe 3d": 32, "Ga 4p": 22, "Ga 4s": 2, "the rest": 6}, "states_at_the_fermi_level_per_eV_per_atom_of_its_element": {"Sc 3d": 0.62, "Fe 3d": 1.01, "Ga 4s": 0.016, "Ga 4p": 0.23}}, "ground_state": {"method": "r²SCAN", "program": "our DFT code", "energy_above_hull_meV_per_atom": 38, "magnetic_order": "antiferromagnetic"}, "notes_on_the_results": {"notes": ["Within 1.5 eV of the Fermi level the density of states, per eV and atom and averaged over about 0.1 eV, is highest (0.81) at +1.25 eV. Within 1.5 eV of the Fermi level it is lowest (0.49) at +0.15 eV.", "The remaining notes are on the crystal's structure and ground state.", "The crystal's relaxation began in space group Fmmm with 12 atoms in the primitive cell, and didn't keep that symmetry."]}, "run_times": {"this_property": ["Our DFT code, r²SCAN single point with density of states (24 atoms, 140 k-points, 819-point k-mesh for the density of states, spin-polarised): 4.2 min on 16 vCPUs (AMD EPYC)."]}}